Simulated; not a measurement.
{"formula": "KMgH9C2O10", "space_group": "P-1", "property": "spin–orbit splittings at the band edges", "method": {"name": "r²SCAN with spin–orbit coupling", "program": "dft", "known_error": "In our tests on 11 semiconductors with no atom heavier than tellurium, r²SCAN's split-off energies were typically 5% under the measured ones (in Carrier and Wei, arXiv:cond-mat/0403409), while its gaps are usually too narrow, and its spin splittings have had only one test against measurement (Sakano et al., arXiv:1205.3005)."}, "notes": ["The bands, and so the gap, were made self-consistent with spin–orbit coupling, with no atom moved.", "The crystal has an inversion, which with time reversal keeps every level twofold, so no band's spins are split.", "Coordinates of k are in the reciprocal axes of the conventional cell.", "The remaining notes are on the crystal's structure and ground state.", "The gap in r²SCAN is typically 20 to 30% too narrow, by our tests."], "structure": {"cell": {"a": 5.305, "b": 6.669, "c": 6.985, "alpha": 116.3, "beta": 90.56, "gamma": 107.52}, "sites": [["K", "1a", 0, 0, 0], ["Mg", "1h", 0.5, 0.5, 0.5], ["H", "1c", 0, 0.5, 0], ["H", "2i", 0.0034, 0.6679, 0.4256], ["H", "2i", 0.1948, 0.2061, 0.599], ["H", "2i", 0.3639, 0.7472, 0.8733], ["H", "2i", 0.4244, 0.9176, 0.7608], ["C", "2i", 0.3722, 0.6938, 0.2024], ["O", "2i", 0.1373, 0.2714, 0.5101], ["O", "2i", 0.1983, 0.6723, 0.0525], ["O", "2i", 0.2927, 0.568, 0.2985], ["O", "2i", 0.3919, 0.1596, 0.7563], ["O", "2i", 0.4628, 0.7847, 0.7681]], "relaxed_in": "r²SCAN", "starting_structure": "a calculated one from the Materials Project"}, "values": {"r²SCAN_gap_without_the_coupling_eV": 5.79, "r²SCAN_gap_with_the_coupling_eV": 5.79, "valence_top_at": "near k = (0.29, 0.4, −0.27)", "conduction_bottom_at": "Γ", "valence_spin_splitting_meV": 0, "valence_spin_splitting_coefficient_α_eV_Å": 0, "conduction_spin_splitting_meV": 0, "conduction_spin_splitting_coefficient_α_eV_Å": 0}, "ground_state": {"method": "r²SCAN", "program": "dft", "energy_above_hull_meV_per_atom": 1, "magnetic_order": "none"}, "notes_on_the_results": {"notes": ["Without the coupling, neither edge is a threefold level that lies clear of the other bands, so no split-off energy is given."]}, "run_times": {"this_property": ["r²SCAN+SOC single point with band energies (23 atoms, 60 k-points, with a search for the band edges): 2.7 min on 16 vCPUs (AMD EPYC)."]}}